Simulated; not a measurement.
{"formula": "VPd3", "space_group": "Pm-3m", "property": "phonon spectrum", "method": {"name": "harmonic phonons by finite displacements in r²SCAN", "program": "The DFT code for the forces and phonopy 4.13 for the interpolation, with our own scripts for the force constants and sums", "known_error": "In our tests on crystals that r²SCAN makes magnetic metals, the highest optical frequency at Γ, without any longitudinal shift, was typically 4% from the measured one and at worst 19% (12 crystals), but it gave a stable ferromagnet (hcp Co) a large imaginary mode in two programs."}, "notes": ["The force constants are from frozen waves at 4 distinct wavevectors, on a superlattice that is at least 7 Å across.", "The electrons are smeared by 0.15 eV, which weakens any anomaly that comes from the Fermi surface.", "On a superlattice under 10 Å across the displacements may be off by 5% or more, since it has few of the long waves on which they rest.", "The sums over the modes are given whether or not the crystal survives to each temperature, and leave out anharmonicity, thermal expansion, the electrons' part and the spins' part.", "The k-points can move a metal's low modes far: in our tests a denser mesh raised one by half in one metal, and made a large imaginary one real in another.", "An instability that the Fermi surface causes between the calculated wavevectors could be missed, as could a weak one to a uniform strain.", "The Debye temperature is that of a Debye spectrum with the same mean frequency, and can lie far from the usual one, which rests on the sound waves.", "The dispersion's lines are in the reciprocal axes of the conventional cell, and run from Γ up to the wave that doubles the primitive cell. A point with * is interpolated, which is least sure for the lowest branches, and can make a real mode imaginary. On a superlattice under 10 Å across, a low mode with * can be off by half or more, as one was in our test of HfVGe.", "The remaining notes are on the crystal's structure and ground state.", "r²SCAN can give a metal moments that are too large, or that the real one lacks, and can choose the wrong order."], "structure": {"cell": {"a": 3.877}, "sites": [["V", "1a", 0, 0, 0], ["Pd", "3c", 0, 0.5, 0.5]], "relaxed_in": "r²SCAN", "starting_structure": "a calculated one from the Materials Project"}, "values": {"has_imaginary_modes": false, "highest_frequency_cm-1": 247, "optical_frequencies_at_gamma_cm-1": [141, 141, 141, 156, 156, 156, 218, 218, 218], "frequencies_at_zone_boundary_cm-1": {"M": [52, 122, 132, 132, 133, 133, 173, 173, 179, 189, 189, 215], "R": [62, 62, 62, 127, 127, 132, 132, 132, 205, 205, 205, 247], "X": [100, 100, 127, 127, 130, 140, 169, 169, 177, 182, 182, 217]}, "dispersion_cm-1": {"(ζ, 0, 0)": {"ζ = 0": [0, 0, 0, 141, 141, 141, 156, 156, 156, 218, 218, 218], "ζ = 1/8*": [34, 34, 50, 140, 140, 140, 157, 157, 163, 214, 214, 215], "ζ = 1/4*": [64, 64, 93, 136, 136, 136, 160, 160, 179, 204, 204, 210], "ζ = 3/8*": [89, 89, 125, 131, 131, 132, 165, 165, 183, 190, 190, 212], "ζ = 1/2": [100, 100, 127, 127, 130, 140, 169, 169, 177, 182, 182, 217]}, "(ζ, ζ, 0)": {"ζ = 0": [0, 0, 0, 141, 141, 141, 156, 156, 156, 218, 218, 218], "ζ = 1/8*": [42, 47, 71, 135, 139, 142, 158, 163, 165, 208, 210, 215], "ζ = 1/4*": [71, 90, 120, 121, 135, 149, 162, 164, 181, 194, 195, 211], "ζ = 3/8*": [68, 117, 121, 132, 133, 142, 170, 171, 179, 188, 192, 212], "ζ = 1/2": [52, 122, 132, 132, 133, 133, 173, 173, 179, 189, 189, 215]}, "(ζ, ζ, ζ)": {"ζ = 0": [0, 0, 0, 141, 141, 141, 156, 156, 156, 218, 218, 218], "ζ = 1/8*": [52, 52, 88, 130, 141, 141, 163, 163, 165, 205, 205, 216], "ζ = 1/4*": [79, 79, 102, 144, 144, 152, 158, 158, 172, 192, 192, 221], "ζ = 3/8*": [74, 74, 74, 134, 134, 142, 142, 147, 194, 198, 198, 238], "ζ = 1/2": [62, 62, 62, 127, 127, 132, 132, 132, 205, 205, 205, 247]}}, "density_of_states": {"bin_width_cm-1": 20, "percent_of_modes": [0, 0, 1, 7, 8, 8, 14, 17, 17, 16, 9, 2, 0]}, "mean_frequency_cm-1": 149, "mean_frequency_by_element_cm-1": {"V": 170, "Pd": 142}, "debye_temperature_of_the_mean_frequency_K": 286, "widest_gap_cm-1": 0, "zero_point_energy_meV_per_atom": 27.8, "vibrational_free_energy_meV_per_atom": {"50 K": 27, "100 K": 24, "200 K": 4, "298 K": -27, "600 K": -166, "1000 K": -410}, "vibrational_entropy_J_per_K_mol_atoms": {"50 K": 3.1, "100 K": 11.7, "200 K": 25.7, "298 K": 35.0, "600 K": 52.0, "1000 K": 64.6}, "isochoric_heat_capacity_J_per_K_mol_atoms": {"50 K": 7.5, "100 K": 17.1, "200 K": 22.5, "298 K": 23.8, "600 K": 24.7, "1000 K": 24.8}, "isochoric_specific_heat_at_298_K_J_per_g_K": 0.257, "mean_on_site_force_constant_N_per_m": {"V": 89, "Pd": 140}, "rms_displacement_along_one_axis_at_298_K_Å": {"V": 0.077, "Pd": 0.072}, "rms_displacement_along_one_axis_at_0_K_Å": {"V": 0.045, "Pd": 0.036}}, "ground_state": {"method": "r²SCAN", "program": "dft", "energy_above_hull_meV_per_atom": 0, "magnetic_order": "antiferromagnetic"}, "notes_on_the_results": {"notes": ["The zone's boundary is listed only where a wave doubles the cell. The softest mode there has 100% of its kinetic energy on Pd. Pd moves furthest.", "The spectrum has no gap wider than 6 cm⁻¹.", "The forces are those of its calculated antiferromagnetic order at 0 K."]}, "run_times": {"this_property": ["r²SCAN single point (8 atoms, 12×12×12 k-mesh, spin-polarised): 38 s on 4 vCPUs (AMD EPYC).", "r²SCAN single point, 6 runs (spin-polarised): from 2.5 min (8 atoms, 12×12×12 k-mesh) to 13 min (16 atoms, 864 k-points) on 16 vCPUs, summing to 40 min.", "phonopy, phonon spectrum and thermal properties from given force constants (4 atoms): 2 s on 4 vCPUs (AMD EPYC).", "phonopy, phonon density of states from given force constants (4 atoms): 2 s on 4 vCPUs (AMD EPYC).", "phonopy, phonon dispersion from given force constants (4 atoms): 1 s on 4 vCPUs (AMD EPYC).", "Together these used 11 vCPU-hours."]}}